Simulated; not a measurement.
{"formula": "Li7Mg", "space_group": "Fm-3m", "property": "optical response and colour of a metal", "method": {"name": "r²SCAN", "program": "dft", "known_error": "In our tests on 21 metals, its reflectance near 633 nm missed the measured one by 4 percentage points in the median, but by 19 to 28 in copper, TiN and AuAl₂, and in an earlier test by 38 in VN."}, "notes": ["The spectrum is that of independent particles, without local fields or spin–orbit coupling. The free electrons' damping isn't calculated, but taken as 0.1 eV. The transitions between bands are smeared by 0.1 eV, and their lifetimes, which would smooth peaks and dips, are left out.", "A reflectance is a flat surface's at normal incidence, and the colour is that of its mirror reflection in daylight. They and ε are means over polarisations. The film is free-standing and has that mean ε, and the sunlight is AM1.5G. The sphere is far smaller than the wavelength, and a value for a range is a mean over photon energy. The dip is the lowest clear local minimum from 390 to 750 nm, and its place is only rough.", "The lowest plasmon is taken as the first energy at which ε₁ rises through zero with an ε₂ under 2, or under 5 if that zero is sharp. The strongest peak of energy loss can lie far higher. Over 8 eV ε₁ often grazes zero, so the plasmon can be many eV wide, and another zero could have counted. Its energy hasn't been tested against measurement."], "structure": {"cell": {"a": 8.725}, "sites": [["Li", "4a", 0, 0, 0], ["Li", "24d", 0, 0.25, 0.25], ["Mg", "4b", 0.5, 0.5, 0.5]], "relaxed_in": "r²SCAN", "starting_structure": "a calculated one from the Alexandria database"}, "values": {"unscreened_plasma_energy_of_free_electrons_eV": 6.06, "lowest_plasmon_eV": 8.11, "interband_onset_eV": null, "reflectance_percent": {"450 nm": 75, "550 nm": 79, "633 nm": 90, "650 nm": 91}, "permittivity_at_633_nm": {"ε1": -10, "ε2": 1.9}, "dip_in_reflectance": {"wavelength_nm": 400, "reflectance_percent": 58}, "interband_ε2": {"0.5 eV": 44, "0.75 eV": 11, "1 eV": 4.3, "1.25 eV": 2.2, "1.5 eV": 1.4, "2 eV": 1.6, "3 eV": 2.3, "5 eV": 0.79}, "plasmonic_quality_−ε1/ε2_at_633_nm": 5.2, "colour_CIELAB": {"L*": 92, "a*": 2, "b*": 6, "C*": 6}, "sunlight_absorbed_by_an_opaque_piece_percent": 12, "daylight_through_a_10_nm_film_percent": 64, "absorption_of_a_small_sphere_in_water_um2_per_um3": {"400 to 700 nm": 62, "700 to 1350 nm": 1.2}, "mean_interband_ε2_from_800_to_2500_nm": 8.3}, "ground_state": {"method": "r²SCAN", "program": "dft", "energy_above_hull_meV_per_atom": 2, "magnetic_order": "none"}, "notes_on_the_results": {"notes": ["With the transitions between bands, the lowest plasmon lies at 8.11 eV, where the mean ε₁ rises through zero and ε₂, with the free electrons' part, is 0.22.", "Up to 8 eV, the mean ε₂ of the transitions between bands has local peaks of 2.6 at 2.3 eV and 2.8 at 3.2 eV. It is already over 1 at 0.3 eV, the lowest energy that is looked at, so no onset is given. But it falls under 1 higher up. Counting only energies below 5 eV, it stays there longest from 4.64 eV, and that stretch lasts up to 19 eV, as far as is looked. A clear window, in which it stays under 1 just above the plasmon, is looked for only where the plasmon lies under 5 eV.", "Between 0.5 and 5 eV, a small sphere of it in water absorbs with its most prominent peak at 3.95 eV, where its cross-section for each volume is 208 μm² per μm³ and ε is −2.8 + 1.7i. The sphere's plasmon needs ε₁ near −3.5 and a small ε₂."]}, "run_times": {"this_property": ["r²SCAN single point with independent-particle optics (8 atoms, 7×7×7 k-mesh, 65 bands, k·p interpolation between the k-points): 14 s on 4 vCPUs (Intel Xeon)."]}}